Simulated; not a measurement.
{"formula": "LiAg", "space_group": "I4_1/amd", "property": "plasma frequency and Fermi velocity", "method": {"name": "r²SCAN", "program": "The DFT code and BoltzTraP2 26.3.1", "known_error": "In our tests on 28 metals, its plasma frequencies missed the measured ones by 13% in the median and were mostly too high, most of all in the magnets Fe and FeSn, at 1.7 and 2.6 times the measured."}, "notes": ["BoltzTraP2 interpolated the bands from 288 irreducible k-points. The sums over the Fermi surface are at 300 K, without spin–orbit coupling. The plasma frequency is Drude's, unscreened. All electrons are taken to have one mean free path λ, which isn't calculated. Correlations that make electrons heavier are left out."], "structure": {"origin_choice": 2, "cell": {"a": 4.637, "c": 6.121}, "sites": [["Li", "4a", 0, 0.75, 0.125], ["Ag", "4b", 0, 0.25, 0.375]], "relaxed_in": "r²SCAN", "starting_structure": "a calculated one from the Materials Project"}, "values": {"plasma_frequency_eV": 6.75, "rms_fermi_velocity_1e5_m_per_s": 9.56, "resistivity_times_mean_free_path_1e-16_ohm_m2": 10.9, "lowest_plasma_frequency_eV": 6.55, "highest_plasma_frequency_eV": 6.85, "resistivity_times_mean_free_path_along_best_axis_1e-16_ohm_m2": 10.8, "resistivity_times_mean_free_path_along_worst_axis_1e-16_ohm_m2": 11.2}, "ground_state": {"method": "r²SCAN", "program": "dft", "energy_above_hull_meV_per_atom": 17, "magnetic_order": "none"}, "notes_on_the_results": {"notes": ["The plasma frequency is 6.85 eV in the ab plane and 6.55 along c, with a root mean square of 6.75. On their own k-mesh, these sums have 0.31 states per eV and atom at the Fermi level.", "The resistivity times λ is 10.8 × 10⁻¹⁶ Ω m² in the ab plane and 11.2 along c, with a harmonic mean of 10.9.", "The remaining notes are on the crystal's structure and ground state.", "The crystal lies 17 meV per atom above another structure of this formula, one from Alexandria in space group I4_1/amd too, with much the same sites but 2% smaller in volume."]}, "run_times": {"this_property": ["r²SCAN single point with band energies, 3 runs (4 atoms, 9×9×9 k-mesh): from 6 s (bands at 114 k-points) to 11 s (bands at 320 k-points) on 4 vCPUs (AMD EPYC), summing to 24 s.", "BoltzTraP2, band interpolation and Boltzmann transport, 2 runs (4 atoms, 3 bands): 9 s (114 irreducible k-points) and 10 s (288 irreducible k-points) on 4 vCPUs (Intel Xeon).", "Together these used 2.9 vCPU-minutes."]}}